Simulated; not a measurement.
{"formula": "CdGaSbSe", "space_group": "R3m", "property": "point defect", "of": {"defect": "Cd vacancy"}, "method": {"name": "DD-RSH-CAM supercell at one k-point, with the atoms held where r²SCAN+rVV10 left them after a search in PBEsol, and corrected for its size", "program": "VASP 6.6.1, with our DFT code for the band gap and the permittivities, and pydefect 0.10.1 for the correction"}, "notes": ["Charges from +2 to −2 were calculated, in a supercell of 48 atoms whose images lie 11.4 Å apart. There, at one mean-value k-point, away from Γ, VASP relaxed 22 defect structures with PBEsol, and then, with r²SCAN+rVV10, the best at each charge that the defect held. A relaxation stops, often at its first step in the second functional, once it is predicted to gain under 4 meV more in the first or 8 meV in the second, and that gain is counted. One that runs out of steps may have up to 50 meV left. The size correction (after Kumagai and Oba) uses a static permittivity of 12.5 to 12.9 by axis.", "At a charge of 0 or above, the vacancy's holes can bond the anions around it in many ways. So further starting structures brought those anions together, or moved one towards the empty site. The most promising new structures, if any, were also relaxed in r²SCAN+rVV10, and count where it finds them clearly lower. A still lower one isn't ruled out.", "The remaining notes are on the crystal's structure and ground state.", "Without spin–orbit coupling, a narrow gap in r²SCAN+rVV10 of a compound of Sb, Te, Hg or Tl can be too wide as well as too narrow.", "With spin–orbit coupling a gap in r²SCAN+rVV10 is usually too narrow, so it needn't be nearer the real one than the gap without."], "caution": "Some of these results are doubtful; see the notes after them.", "values": {"host_band_gap_eV": 1.14, "stable_charges": [0, -1, -2], "further_charges_may_be_stable": true, "transition_levels": [{"charges": "0/-1", "above_valence_band_eV": null, "below_conduction_band_eV": null}, {"charges": "-1/-2", "above_valence_band_eV": null, "below_conduction_band_eV": null}]}, "structure": {"cell": {"a": 4.305, "c": 21.238}, "sites": [["Cd", "3a", 0, 0, 0], ["Ga", "3a", 0, 0, 0.4956], ["Sb", "3a", 0, 0, 0.8692], ["Se", "3a", 0, 0, 0.3799]], "relaxed_in": "r²SCAN+rVV10", "starting_structure": "a guess, made by putting other elements into a structure that a learned potential had relaxed, and scaling its cell"}, "ground_state": {"method": "r²SCAN+rVV10", "program": "our DFT code", "energy_above_hull_meV_per_atom": 13, "magnetic_order": "none"}, "notes_on_the_results": {"notes": ["VASP then ran DD-RSH-CAM on two of the defect's structures and on the perfect cell, with the atoms held. Those are the states that were stable in r²SCAN or might become so, and the hybrid hasn't tested any other charge. The valence-band top is the perfect cell's highest level, moved by r²SCAN's step from its k-point to the true top, and the gap of 1.1 eV is DD-RSH-CAM's by our DFT code. These values leave out spin–orbit coupling, which narrows the ground state's gap by 0.20 eV. DD-RSH-CAM's share of exact exchange falls from 100% at short range to 10% at long range, which is the inverse of the crystal's electronic permittivity, and is half way between at 0.4 Å.", "A carrier is widely spread in the hybrid. In so small a cell its exchange with itself and the size correction then make its level too deep, so that isn't settled. In our tests such acceptors came out 0.15 to 0.35 eV deeper than measured.", "As the Fermi level rises through the gap, the defect's charge goes from 0 to −1, then −2. (0/−1) isn't settled: at a charge of 0, a further hole may well be held like the one before it, but this method can't show by how much. (−1/−2) isn't settled, and came out 0.44 eV above the valence-band top and 0.69 eV below the conduction-band bottom. It isn't known whether the defect can turn positive.", "Counting from the valence-band top, the study from r²SCAN+rVV10's energies, in HSE06's gap of 1.0 eV, has (0/−1) not settled; (−1/−2) at 0.39 eV. That puts (−1/−2) 0.57 eV below HSE06's conduction-band bottom. That study's energy at a charge of −1 isn't plain r²SCAN's, whose self-interaction tends to spread a carrier. The trapped hole's energy is taken from its orbital, as calculated in the same structure without that carrier.", "At a charge of −2, its 3 nearest Se (at first 2.68 Å away) move about 0.2 Å inwards, and its nearest Sb (at first 2.78 Å away) moves about 0.35 Å inwards. At a charge of −1, with one unpaired electron and 70% of the atoms' spin on one Sb, its 3 nearest Se (at first 2.68 Å away) move about 0.25 Å inwards, and its nearest Sb (at first 2.78 Å away) moves about 0.1 Å outwards.", "At a charge of −1 a carrier has a wide orbital, which in so small a cell gains up to 0.16 eV too much by exchange with itself, so it may be bound that much less. With self-interaction taken out, the study in r²SCAN traps a hole 0.39 eV from the valence-band top, at a charge of −1. Methods can differ by half an eV or more on such a carrier, even on one structure."], "on_the_method": {"known_error": "This sort of defect wasn't checked systematically, but donors' levels deeper than 0.1 eV were 0.4 eV from measured ones on average, and anion vacancies' 0.2 eV."}}, "run_times": {"this_property": ["Our DFT code, r²SCAN DFPT permittivity and Born charges with their ground state (4 atoms, 392 k-points, further k-points of its own for the field's response): 45 s on 16 vCPUs (AMD EPYC).", "Our DFT code, RPA@r²SCAN dielectric matrix at one q-point with its ground state (4 atoms, 4 k-points, 1,020 empty bands, 150 eV screening cutoff): 5 s on 16 vCPUs (AMD EPYC).", "Our DFT code, DD-RSH-CAM single point (4 atoms, 196 k-points): 53 s on 16 vCPUs (AMD EPYC).", "Our DFT code, DD-RSH-CAM's screened stand-in single point with band energies (4 atoms, 196 k-points, bands at 3 k-points): 56 s on 16 vCPUs (AMD EPYC).", "Our DFT code, r²SCAN single point, 2 runs (4 atoms): 6 s (108 k-points) and 8 s (392 k-points) on 4 vCPUs (AMD EPYC).", "Our DFT code, r²SCAN single point with band energies, 4 runs (4 atoms, 196 k-points): from 7 s (bands at 21 k-points) to 24 s (bands at 150 k-points) on 4 vCPUs (AMD EPYC), summing to 47 s.", "Our DFT code, HSE06 single point with band energies (4 atoms, 196 k-points, bands at 3 k-points): 65 s on 16 vCPUs (AMD EPYC).", "Our DFT code, r²SCAN single point with band energies (4 atoms, 196 k-points, bands at 4 k-points): 8 s on 4 vCPUs (AMD EPYC).", "Our DFT code, r²SCAN DFPT Γ-point phonons, permittivity and Born charges with their ground state (4 atoms, 392 k-points, further k-points of its own for the field's response): 49 s on 16 vCPUs (AMD EPYC).", "pydefect, finite-size charge corrections, 23 runs: 2 to 3 s each on 4 vCPUs, summing to 51 s.", "Its runs, timed or not, include those on the perfect crystal, and the semilocal search for the defect's structures."]}}